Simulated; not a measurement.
{"formula": "HfPdAg", "space_group": "C2/m", "property": "relaxed structure and formation energy", "method": {"name": "r²SCAN", "program": "dft", "known_error": "On alloys and other crystals with few anions or none in our tests, it missed measured formation enthalpies by 0.05 eV per atom and volumes by 1.5% on average. Its competing phases and elements may have used any of our builds. Put on one zero, their energies agreed within 0.13 meV per atom in nine of ten, but about one magnetic run in fifty ended in another state."}, "notes": ["A learned potential took the relaxation's first steps, and DFT finished it. No distortion of lower symmetry was looked for, except any that an order of spins or orbitals brings, so the crystal may be unstable against one.", "The values with spin–orbit coupling rest on a further run, with no atom moved. All the others leave it out.", "The hull is built from a list of measured and predicted phases of these elements, in the same method. Most of those were relaxed by a learned potential and then loosely by DFT, which in a few left the potential's cell as it was.", "In our tests the cohesive energies of 22 transition metals missed by 0.4 eV per atom on average, and a compound carries its elements' errors in proportion.", "The states at the Fermi level are averaged over about 0.1 eV.", "The formation energy is relative to hcp Hf, fcc Pd (ferromagnetic in r²SCAN, unlike the real metal; the moments lower that metal by about 10 meV per Pd atom) and fcc Ag."], "structure": {"cell": {"a": 9.38, "b": 3.442, "c": 7.07, "beta": 112.23}, "sites": [["Hf", "4i", 0.0077, 0, 0.2706], ["Pd", "4i", 0.3359, 0, 0.4127], ["Ag", "4i", 0.3343, 0, 0.9215]], "relaxed_in": "r²SCAN", "before_relaxation": {"source": "a calculated one from the Alexandria database", "space_group": "C2/m", "cell": {"a": 9.457, "b": 3.444, "c": 7.171, "beta": 112.38}, "sites": [["Hf", "4i", 0.0077, 0, 0.2721], ["Pd", "4i", 0.3363, 0, 0.4136], ["Ag", "4i", 0.3352, 0, 0.9215]]}}, "values": {"formation_energy_eV_per_atom": -0.487, "energy_above_hull_meV_per_atom": 6, "cohesive_energy_eV_per_atom": 4.93, "band_gap_eV": 0.0, "states_at_fermi_level_per_eV_per_atom": 0.33, "unenhanced_sommerfeld_coefficient_mJ_per_K2_per_mol_of_atoms": 0.78, "density_g_per_cm3": 12.35, "volume_Å3_per_atom": 17.61, "magnetic_order": "none", "formation_energy_with_spin_orbit_eV_per_atom": -0.489, "band_gap_with_spin_orbit_eV": 0.0, "states_at_fermi_level_with_spin_orbit_per_eV_per_atom": 0.33, "dimensions_of_bonding": 3, "is_polar": false, "nearest_neighbours_Å": {"Hf–Pd": 2.76, "Ag–Ag": 2.83}, "neighbours": {"Hf": "5 Pd (2 at 2.76, 2 at 2.79 and 1 at 2.85 Å), 5 Ag (2 at 2.92, 2 at 2.94 and 1 at 2.97 Å) and 3 Hf (1 at 3.30 and 2 at 3.44 Å)", "Pd": "5 Hf (2 at 2.76, 2 at 2.79 and 1 at 2.85 Å), 3 Pd (1 at 2.85 and 2 at 2.93 Å) and 2 Ag at 2.87 Å", "Ag": "3 Ag (2 at 2.83 and 1 at 2.88 Å), 2 Pd at 2.87 Å and 5 Hf (2 at 2.92, 2 at 2.94 and 1 at 2.97 Å)"}, "lowest_mixture_of_other_formulas": [{"formula": "Hf2Pd3Ag", "space_group": "P4mm", "share_of_atoms": 0.667, "formation_energy_eV_per_atom": -0.67, "structure_is_from": "OQMD"}, {"formula": "HfAg", "space_group": "P4/nmm", "share_of_atoms": 0.222, "formation_energy_eV_per_atom": -0.11, "structure_is_from": "the Materials Project"}, {"formula": "Ag", "share_of_atoms": 0.111}], "energy_above_that_mixture_meV_per_atom": -16}, "notes_on_the_results": {"notes": ["The crystal lies 6 meV per atom above another structure of this formula, one from OQMD in space group Cmcm. That structure has a formation energy of −0.493 eV per atom and 17.5 Å³ per atom, and is listed with 6 atoms in its primitive cell. On its own mesh of k-points, that structure's gap is zero in r²SCAN.", "No lower state came from starting with parallel spins."]}, "run_times": {"relaxation_and_ground_state": ["The learned potential PET-MAD, first guess at the structure, which DFT may not use (6 atoms): 14 s on 4 vCPUs (Intel Xeon).", "r²SCAN single point, 5 runs (6 atoms): from 18 s (288 k-points, light settings) to 46 s (864 k-points) on 4 vCPUs (Intel Xeon), summing to 2.7 min.", "r²SCAN relaxation, 2 runs (6 atoms): 7 s (864 k-points, 3 steps) and 8 s (432 k-points, 5 steps) on 16 vCPUs (AMD EPYC).", "r²SCAN single point with band energies (6 atoms, 480 k-points, bands at 516 k-points): 16 s on 16 vCPUs (Intel Xeon).", "r²SCAN single point with density of states (6 atoms, 189 k-points, 1,512-point k-mesh for the density of states): 7 s on 16 vCPUs (AMD EPYC).", "r²SCAN+SOC single point with density of states (6 atoms, 189 k-points, 1,512-point k-mesh for the density of states): 23 s on 16 vCPUs (AMD EPYC).", "Together these used 28 vCPU-minutes."]}}